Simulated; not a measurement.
{"formula": "Ba4PdAu3", "space_group": "Pmm2", "property": "Mössbauer parameters", "of": {"nucleus": "197Au"}, "method": {"name": "r²SCAN", "program": "dft", "known_error": "Those of linear gold(I) were 11 to 38% too small, and those of square-planar gold(III) up to 1.9 mm/s off, most of all where the measured one is near zero."}, "notes": ["Spin–orbit coupling is left out, which can move the gradients at and beside Au. In our tests it moved some heavy elements' by next to nothing, and Bi's in Bi₂Se₃ by over half.", "The line was fitted to shifts from −1.47 to +2.45 mm/s, so one outside that range may be further off."], "structure": {"cell": {"a": 4.483, "b": 4.85, "c": 12.136}, "sites": [["Ba", "1a", 0, 0, 0], ["Ba", "1b", 0, 0.5, 0.2785], ["Ba", "1c", 0.5, 0, 0.5111], ["Ba", "1d", 0.5, 0.5, 0.7774], ["Pd", "1a", 0, 0, 0.7139], ["Au", "1b", 0, 0.5, 0.5689], ["Au", "1c", 0.5, 0, 0.2198], ["Au", "1d", 0.5, 0.5, 0.0627]], "relaxed_in": "r²SCAN", "starting_structure": "a calculated one from the Alexandria database"}, "values": {"sites": {"Au1": {"isomer_shift_mm_per_s": null, "quadrupole_splitting_mm_per_s": 1.82, "Vzz_1e21_V_per_m2": 17.0, "asymmetry": 0.25, "Vzz_axis": "along a"}, "Au2": {"isomer_shift_mm_per_s": null, "quadrupole_splitting_mm_per_s": 1.26, "Vzz_1e21_V_per_m2": 11.8, "asymmetry": 0.13, "Vzz_axis": "along a"}, "Au3": {"isomer_shift_mm_per_s": null, "quadrupole_splitting_mm_per_s": 1.09, "Vzz_1e21_V_per_m2": 9.88, "asymmetry": 0.51, "Vzz_axis": "along a"}}}, "ground_state": {"method": "r²SCAN", "program": "dft", "energy_above_hull_meV_per_atom": 4, "magnetic_order": "none"}, "notes_on_the_results": {"notes": ["The parameters are for atoms at rest. Velocities are for the γ ray of 77.3 keV. The splitting has the sign of eQVzz, for the ground level's tabulated quadrupole moment Q of +547 mb (Stone, IAEA, INDC(NDS)-0833, 2021). A site's number counts its element's sites in the structure's order.", "At Au1 the isomer shift comes out as +7.09 mm/s.", "At Au2 the isomer shift comes out as +7.01 mm/s.", "At Au3 the isomer shift comes out as +7.09 mm/s.", "By Löwdin's projections in the DFT code, Au1's d orbitals hold 9.70 electrons, and dxy + dx²−y² − (dxz + dyz)/2 − dz² is 0.00, with z along the axis of Vzz; Au2's d orbitals hold 9.72 electrons, and dxy + dx²−y² − (dxz + dyz)/2 − dz² is 0.00, with z along the axis of Vzz; Au3's d orbitals hold 9.71 electrons, and dxy + dx²−y² − (dxz + dyz)/2 − dz² is 0.00, with z along the axis of Vzz. These counts move charge from anions to cations, so they compare only between sites with like neighbours, and to about 0.03 electron. A positive imbalance makes Vzz more positive, but uneven p orbitals, which aren't counted, often outweigh it.", "The isomer shift is against a source in Pt, from the density at the nucleus by a straight line that is fitted to the measured shifts of 12 sites. It misses those by nearly a fifth of their range, so the shift isn't given as a value."]}, "run_times": {"this_property": ["r²SCAN single point with electric field gradients (8 atoms, 1,540 k-points): 13 min on 4 vCPUs (Intel Xeon).", "r²SCAN single point with electric field gradients on a coarser k-mesh as a check (8 atoms, 704 k-points): 74 s on 4 vCPUs (Intel Xeon).", "r²SCAN single point (8 atoms, 336 k-points): 72 s on 4 vCPUs (AMD EPYC).", "Together these used 62 vCPU-minutes."]}}